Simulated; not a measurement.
{"material": "amorphous SiO₂/largely crystalline HfO₂ with an oxide layer of Tb", "family": "dipole layers between amorphous silica and largely crystalline hafnia", "design": {"dopant": "Tb", "codopant": null, "share": 50}, "added_cations_1e14_per_cm2": {"Tb": 7.26}, "method": "Learned potentials made this structure. NEP89 quenched the two films, and PET-MAD relaxed them, and then, with every mass set to 25 u, melted the middle of the stack at 5000 K, held it at 3200 K for 4.5 ps, cooled it to 1400 K in 9 ps and then to 100 K, and relaxed it. r²SCAN in our DFT code at 500 eV (PAW, Γ point, dipole correction) then relaxed it for up to 12 steps, towards 0.12 eV/Å. Atoms tagged 0 stayed where the potentials put them, and those tagged 2 moved as one body. The undoped stacks' and crystalline oxides' values were calculated beforehand in our DFT code, with the same PAW files. A threshold shift is the vacuum step of a blank, which is the same stack with a layer of HfO₂, less this stack's. The learned potential is poor for open 4f shells, so it melted Y in place of Tb, and only the DFT relaxation tells the two apart. There Tb is trivalent, with its 4f electrons held in the core, so their levels are left out of the gap.", "check_against_measurements": "This method missed its check: for six elements, differences between mean shifts were 0.32 V off, where 0.25 was allowed and predicting no change gives 0.44. That supports a large change's direction, and not its size. The other quantities are unchecked. No measured shift was compared for Tb.", "limits": "There is no silicon channel, gate metal or fixed charge, and the layer was put at the interface by hand. The potentials have no explicit long-range electrostatics. PET-MAD's energies favour large dipoles more than r²SCAN's do, so it probably exaggerates differences between layers. The slab's free faces can set its gap. The melt's height is fixed by an assumed volume for each oxide, which the added thickness mostly repeats.", "note": "This is one small glass. Its step scatters from glass to glass by 0.6 to 1.2 V, depending on the layer, so only the mean of many is a prediction. A state's shares are as our DFT code divides it among the atoms, and another division would give other shares.", "caution": "Some of these results are doubtful; see the notes after them.", "zero_of_the_shifts": "The blank only adds HfO₂ to HfO₂, which should shift nothing, yet its vacuum step lies 0.26 ± 0.05 V from that of the stack with no layer, for an unknown cause. So the zero of these shifts is unsure by about that much, and those from the blank were mostly more negative than the measured ones.", "threshold_shift_of_all_cells_V": {"mean": -0.387, "standard_error": 0.08, "cells": 128, "mean_from_the_stack_with_no_layer": -0.123}, "r2SCAN": {"vacuum_step_hafnia_less_silica_eV": -1.652, "slab_gap_eV": 4.078, "highest_filled_state_shares": {"Si": 0.0, "O": 0.94, "Hf": 0.06, "Tb": 0.0}, "lowest_empty_state_shares": {"Si": 0.01, "O": 0.56, "Hf": 0.35, "Tb": 0.09}, "threshold_shift_V": 0.279, "largest_force_left_eV_per_angstrom": 0.065, "dopants": {"Tb": {"effective_coordination_number": 5.1, "oxygen_bond_angstrom": 2.27, "share_of_its_oxygens_on_Si": 0.45, "share_of_its_oxygens_on_Hf": 0.62}}, "Si_O_Si_bridges": 41, "oxygens_on_one_Si": 14, "O_O_bonds": 0}, "structure_from_the_learned_potentials": {"cell_angstrom": [10.5, 10.5, 29.0], "elements": "Si Si Si O Si O Si O O O O Si Si Si Si O O Si O Si Si O O Si O Si O O Si O O Si O Si O Si Si O Si Si Si O O O O O O O O Si O O O O Si O O O O O O O O O O O O O O O O O O Hf Hf O O O O O O O O O Hf O O O O O O O O Hf O O O Hf O Hf O O Hf O Hf Hf Hf O O O Hf O O Hf Hf O O Hf O O Hf Hf O O O Hf Hf O O Hf Hf O Hf O O O O Hf Hf O O Hf O O O O Tb O O Tb Tb O O O Tb Tb O Tb Tb O O O Tb O", "tags": "10111100011101110101110110100110100001000111000001010100100100000101011121111211211122212221211122121122112222222211222211212111121121211212122111111111111111111111", "positions_angstrom": [[3.341, 6.775, 11.274], [4.583, 10.281, 6.062], [5.601, 4.808, 12.121], [5.816, 7.553, 14.165], [6.707, 6.872, 15.293], [8.593, 3.745, 9.933], [7.96, 3.932, 8.448], [3.571, 0.845, 5.304], [2.392, 4.998, 7.566], [2.278, 8.783, 13.862], [6.093, 6.863, 9.669], [7.299, 6.795, 10.78], [2.43, 1.911, 5.821], [2.041, 1.926, 10.784], [4.852, 2.595, 10.492], [2.75, 0.867, 9.746], [4.439, 0.126, 7.665], [1.247, 7.668, 13.289], [9.932, 1.533, 7.32], [9.57, 2.59, 10.553], [9.243, 8.848, 11.755], [4.195, 5.61, 12.068], [4.771, 2.489, 8.842], [1.306, 1.699, 13.668], [5.719, 3.92, 10.769], [3.667, 1.329, 8.466], [3.11, 6.404, 9.702], [2.744, 3.464, 5.393], [8.448, 7.494, 6.619], [6.86, 8.166, 16.433], [1.563, 1.189, 12.154], [3.612, 7.319, 6.349], [1.855, 6.829, 12.045], [7.721, 10.218, 5.88], [0.664, 5.128, 5.7], [2.115, 6.365, 8.397], [6.062, 6.389, 8.087], [8.918, 10.318, 12.165], [2.249, 4.91, 5.941], [8.604, 1.15, 8.174], [9.87, 1.815, 5.716], [0.686, 2.674, 10.245], [10.072, 8.503, 10.38], [8.649, 6.362, 9.973], [9.361, 3.34, 5.379], [0.924, 1.578, 5.252], [7.606, 2.42, 7.989], [9.434, 7.773, 7.896], [8.337, 8.736, 5.578], [9.852, 7.26, 9.349], [4.711, 6.505, 7.227], [3.316, 2.905, 11.066], [7.852, 10.403, 7.493], [7.754, 8.146, 11.566], [9.651, 4.77, 6.122], [9.295, 4.494, 7.695], [0.665, 6.383, 9.098], [6.132, 10.405, 5.535], [3.072, 6.178, 5.293], [9.194, 2.637, 12.113], [4.128, 8.732, 5.763], [7.008, 7.414, 7.312], [8.808, 6.131, 5.788], [6.715, 4.896, 8.077], [2.352, 7.602, 7.358], [10.198, 8.207, 12.985], [8.712, 0.802, 5.137], [4.066, 8.171, 11.51], [2.51, 1.845, 7.448], [9.006, 1.191, 9.766], [6.898, 5.79, 11.982], [0.829, 6.607, 14.506], [8.604, 1.64, 23.79], [0.674, 8.592, 18.568], [3.168, 10.487, 19.802], [4.604, 2.946, 16.982], [1.57, 6.665, 18.533], [8.573, 3.391, 21.835], [7.347, 8.791, 19.658], [9.269, 5.074, 19.972], [0.919, 8.626, 23.863], [1.995, 1.557, 19.924], [0.54, 4.671, 16.215], [6.933, 1.563, 16.48], [4.728, 5.128, 22.32], [8.607, 8.632, 23.799], [8.571, 10.379, 21.843], [2.003, 8.723, 20.082], [5.848, 3.382, 22.023], [3.358, 1.633, 23.802], [8.576, 6.89, 21.834], [3.211, 5.249, 16.4], [0.603, 6.885, 22.034], [3.197, 7.019, 19.769], [9.908, 10.308, 18.26], [9.48, 7.45, 17.869], [3.359, 8.623, 23.79], [7.317, 6.881, 23.416], [1.022, 1.812, 16.691], [9.984, 5.136, 22.321], [7.353, 1.363, 19.521], [6.716, 3.625, 18.613], [7.312, 3.386, 23.416], [3.324, 6.862, 21.842], [8.516, 6.923, 19.576], [0.612, 1.42, 18.601], [9.984, 8.631, 22.332], [3.318, 10.385, 21.845], [3.319, 3.373, 21.836], [3.357, 5.119, 23.796], [9.984, 1.634, 22.328], [0.917, 1.634, 23.858], [0.914, 5.134, 23.854], [7.315, 10.383, 23.424], [6.382, 10.204, 15.773], [6.764, 6.498, 18.754], [0.596, 3.384, 22.037], [2.068, 10.38, 23.433], [6.168, 8.629, 23.847], [0.597, 10.381, 22.05], [5.752, 1.784, 18.318], [5.82, 8.315, 18.425], [6.163, 5.132, 23.845], [8.55, 10.213, 15.746], [8.604, 5.14, 23.786], [8.455, 3.228, 19.56], [9.373, 1.56, 15.992], [2.706, 1.443, 14.514], [4.658, 1.363, 19.948], [2.067, 6.876, 23.426], [1.595, 6.278, 16.51], [1.004, 8.377, 16.474], [4.727, 1.633, 22.325], [9.825, 8.564, 20.207], [6.165, 1.639, 23.849], [9.777, 1.636, 20.233], [2.047, 10.248, 18.048], [4.735, 8.627, 22.323], [8.554, 10.337, 19.819], [5.843, 10.383, 22.039], [6.303, 0.189, 13.856], [2.068, 3.38, 23.424], [5.849, 6.878, 22.025], [4.572, 8.662, 20.109], [0.151, 0.873, 14.486], [8.6, 3.101, 15.01], [4.62, 9.13, 13.295], [4.207, 7.22, 17.996], [5.801, 3.83, 13.402], [9.372, 8.212, 15.726], [6.394, 3.449, 15.384], [8.278, 6.505, 14.893], [5.594, 10.259, 17.819], [5.578, 1.326, 11.15], [2.439, 3.264, 15.853], [9.956, 4.7, 14.292], [4.401, 9.752, 15.484], [2.316, 10.128, 15.737], [7.424, 1.27, 12.275], [9.421, 2.58, 17.899], [1.107, 3.309, 13.914], [6.158, 5.525, 16.03], [5.065, 5.094, 17.994], [4.277, 5.344, 20.039]]}, "structure_after_r2SCAN": {"cell_angstrom": [10.5, 10.5, 29.0], "elements": "Si Si Si O Si O Si O O O O Si Si Si Si O O Si O Si Si O O Si O Si O O Si O O Si O Si O Si Si O Si Si Si O O O O O O O O Si O O O O Si O O O O O O O O O O O O O O O O O O Hf Hf O O O O O O O O O Hf O O O O O O O O Hf O O O Hf O Hf O O Hf O Hf Hf Hf O O O Hf O O Hf Hf O O Hf O O Hf Hf O O O Hf Hf O O Hf Hf O Hf O O O O Hf Hf O O Hf O O O O Tb O O Tb Tb O O O Tb Tb O Tb Tb O O O Tb O", "tags": "10111100011101110101110110100110100001000111000001010100100100000101011121111211211122212221211122121122112222222211222211212111121121211212122111111111111111111111", "positions_angstrom": [[3.308, 6.732, 11.252], [4.583, 10.281, 6.062], [5.595, 4.8, 12.075], [5.801, 7.623, 14.048], [6.617, 6.786, 15.14], [8.585, 3.76, 9.938], [7.96, 3.932, 8.448], [3.571, 0.845, 5.304], [2.392, 4.998, 7.566], [2.204, 8.677, 13.789], [6.092, 6.873, 9.662], [7.293, 6.814, 10.771], [2.43, 1.911, 5.821], [2.029, 1.882, 10.739], [4.847, 2.579, 10.486], [2.746, 0.827, 9.715], [4.439, 0.126, 7.665], [1.167, 7.577, 13.209], [9.932, 1.533, 7.32], [9.602, 2.625, 10.522], [9.192, 8.894, 11.729], [4.178, 5.588, 12.074], [4.771, 2.489, 8.842], [1.267, 1.513, 13.534], [5.683, 3.933, 10.714], [3.667, 1.329, 8.466], [3.126, 6.342, 9.684], [2.744, 3.464, 5.393], [8.448, 7.494, 6.619], [6.811, 8.017, 16.337], [1.477, 1.032, 12.01], [3.612, 7.319, 6.349], [1.796, 6.752, 11.968], [7.721, 10.218, 5.88], [0.664, 5.128, 5.7], [2.115, 6.365, 8.397], [6.062, 6.389, 8.087], [8.856, 10.365, 12.151], [2.249, 4.91, 5.941], [8.604, 1.15, 8.174], [9.87, 1.815, 5.716], [0.714, 2.706, 10.213], [10.036, 8.561, 10.36], [8.665, 6.38, 10.002], [9.361, 3.34, 5.379], [0.924, 1.578, 5.252], [7.606, 2.42, 7.989], [9.434, 7.773, 7.896], [8.337, 8.736, 5.578], [9.852, 7.288, 9.356], [4.711, 6.505, 7.227], [3.312, 2.826, 11.098], [7.852, 10.403, 7.493], [7.714, 8.178, 11.546], [9.651, 4.77, 6.122], [9.295, 4.494, 7.695], [0.672, 6.418, 9.115], [6.132, 10.405, 5.535], [3.072, 6.178, 5.293], [9.285, 2.766, 12.106], [4.128, 8.732, 5.763], [7.008, 7.414, 7.312], [8.808, 6.131, 5.788], [6.715, 4.896, 8.077], [2.352, 7.602, 7.358], [10.136, 8.193, 12.937], [8.712, 0.802, 5.137], [4.0, 8.143, 11.464], [2.51, 1.845, 7.448], [9.03, 1.225, 9.768], [6.888, 5.782, 11.949], [0.706, 6.474, 14.369], [8.524, 1.473, 23.647], [0.601, 8.417, 18.439], [3.113, 10.31, 19.672], [4.573, 2.783, 16.832], [1.476, 6.486, 18.416], [8.494, 3.224, 21.692], [7.283, 8.633, 19.518], [9.196, 4.918, 19.838], [0.84, 8.459, 23.72], [1.918, 1.355, 19.838], [0.443, 4.458, 15.981], [6.968, 1.408, 16.436], [4.648, 4.961, 22.177], [8.528, 8.465, 23.656], [8.491, 10.212, 21.7], [1.933, 8.55, 19.952], [5.768, 3.214, 21.88], [3.278, 1.466, 23.659], [8.497, 6.723, 21.691], [3.083, 5.107, 16.324], [0.524, 6.717, 21.891], [3.115, 6.848, 19.628], [9.828, 10.158, 18.099], [9.416, 7.256, 17.738], [3.28, 8.456, 23.647], [7.238, 6.714, 23.273], [1.014, 1.657, 16.569], [9.904, 4.969, 22.178], [7.288, 1.232, 19.432], [6.685, 3.483, 18.437], [7.233, 3.219, 23.273], [3.245, 6.695, 21.699], [8.438, 6.761, 19.433], [0.572, 1.254, 18.473], [9.904, 8.464, 22.19], [3.239, 10.218, 21.702], [3.24, 3.205, 21.693], [3.278, 4.952, 23.653], [9.905, 1.467, 22.185], [0.837, 1.467, 23.715], [0.835, 4.967, 23.711], [7.236, 10.216, 23.281], [6.352, 10.077, 15.688], [6.69, 6.338, 18.613], [0.516, 3.217, 21.894], [1.989, 10.212, 23.29], [6.089, 8.462, 23.704], [0.518, 10.214, 21.907], [5.706, 1.637, 18.211], [5.753, 8.156, 18.292], [6.083, 4.965, 23.702], [8.494, 10.04, 15.575], [8.525, 4.973, 23.644], [8.406, 3.072, 19.415], [9.299, 1.381, 15.884], [2.682, 1.24, 14.334], [4.586, 1.21, 19.818], [1.988, 6.708, 23.284], [1.431, 6.073, 16.386], [0.939, 8.196, 16.363], [4.648, 1.466, 22.183], [9.752, 8.414, 20.065], [6.086, 1.472, 23.706], [9.718, 1.465, 20.088], [1.968, 10.082, 17.946], [4.656, 8.46, 22.18], [8.48, 10.184, 19.674], [5.763, 10.216, 21.896], [6.214, 0.307, 13.849], [1.988, 3.213, 23.282], [5.77, 6.711, 21.882], [4.506, 8.493, 19.983], [0.108, 0.736, 14.38], [8.534, 2.874, 14.815], [4.543, 9.218, 13.192], [4.127, 7.079, 17.874], [5.842, 3.757, 13.3], [9.31, 8.025, 15.562], [6.362, 3.317, 15.315], [8.165, 6.349, 14.738], [5.57, 10.121, 17.714], [5.61, 1.325, 11.13], [2.396, 3.111, 15.673], [9.876, 4.442, 13.955], [4.356, 9.647, 15.426], [2.247, 9.98, 15.656], [7.407, 1.389, 12.338], [9.387, 2.433, 17.762], [1.121, 3.134, 13.74], [6.0, 5.444, 15.835], [4.982, 4.946, 17.848], [4.199, 5.18, 19.905]]}, "notes_on_the_results": {"known_limit": "Where our DFT code holds a lanthanide's 4f shell in the core, it uses pslibrary's PAW files with an added f projector. That projector was set by agreement with VASP, so a repeat in VASP isn't wholly independent. "}, "run_times": ["melt and quench of 2 cells with the learned potential PET-MAD, 64 runs (164 atoms): 2,140 to 5,360 s each on 4 vCPUs (AMD EPYC, Intel Xeon).", "r²SCAN relaxation in our DFT code, 128 runs (164 atoms): 125 to 1,209 s each on 16 vCPUs (AMD EPYC, Intel Xeon).", "HSE06 single point in our DFT code, 4 runs (164 atoms): 485 to 1,834 s each on 16 vCPUs (AMD EPYC, Intel Xeon)."]}